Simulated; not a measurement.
{"formula": "CaMoO4", "space_group": "I4_1/a", "property": "point defect", "of": {"defect": "Mn on Mo's site"}, "method": {"name": "HSE06 supercell at one k-point, with the atoms relaxed from where r²SCAN left them after a search in PBEsol, and corrected for its size, with r²SCAN's changes of energy in a larger supercell of 144 atoms", "program": "VASP 6.6.1, with our DFT code for the band gap and the permittivities, and pydefect 0.10.1 for the correction", "known_error": "Twelve levels of V to Ni in five semiconductors, none an oxide or halide, lay 0.2 eV too near the valence band on average and up to 0.75; those tests had no larger supercell and no relaxation in the hybrid."}, "notes": ["Charges from +1 to −3 were calculated, in a supercell of 60 atoms whose images lie 10.0 Å apart. There, at one mean-value k-point, away from Γ, VASP relaxed 23 defect structures with PBEsol, and then, with r²SCAN, the best at each charge that the defect held. A relaxation stops, often at its first step in the second functional, once it is predicted to gain under 4 meV more in the first or 8 meV in the second, and that gain is counted. One that runs out of steps may have up to 50 meV left. The size correction (after Kumagai and Oba) uses a static permittivity of 9.5 to 11.6 by axis.", "Where Mn has a partly filled d or f shell, its levels are less sure, since its starting structures and spins come from semilocal functionals, and a hybrid too can misplace such a shell.", "Only the nearest neighbours are listed, so longer bonds may be left out.", "In such a compound of Mo, HSE06's gap may be too wide as well as too narrow, and the levels' depths err with it.", "The remaining notes are on the crystal's structure and ground state.", "In a wide-gap oxide of Ti, V, Nb, Ta, Mo or W, the gap in r²SCAN is typically 0 to 15% below the measured edge of absorption, by our tests."], "caution": "Some of these results are doubtful; see the notes after them.", "values": {"host_band_gap_eV": 5.06, "stable_charges": [1, 0, -1], "further_charges_may_be_stable": true, "transition_levels": [{"charges": "+1/0", "above_valence_band_eV": 1.19, "below_conduction_band_eV": 3.87}, {"charges": "0/-1", "above_valence_band_eV": 2.18, "below_conduction_band_eV": 2.89}], "capture_of_a_carrier": {"charge_before": 0, "captures": "electron", "zero_phonon_line_eV": 2.89, "relaxation_energy_eV": 1.05, "mean_phonon_energy_meV": 87, "huang_rhys_factor": 12.1, "classical_barrier_to_nonradiative_capture_eV": 0.8, "emission_peak_if_radiative_eV": 1.84, "emission_width_at_300_K_eV": 0.74}}, "structure": {"origin_choice": 2, "cell": {"a": 5.226, "c": 11.382}, "sites": [["Ca", "4a", 0, 0.25, 0.125], ["Mo", "4b", 0, 0.25, 0.625], ["O", "16f", 0.1505, 0.0075, 0.7098]], "relaxed_in": "r²SCAN", "starting_structure": "a measured one from the Crystallography Open Database"}, "ground_state": {"method": "r²SCAN", "program": "our DFT code", "energy_above_hull_meV_per_atom": 0, "magnetic_order": "none"}, "notes_on_the_results": {"notes": ["VASP then relaxed the perfect cell and seven of the defect's structures in HSE06, on the same lattice. The perfect cell's atoms moved by up to 0.02 Å, which gained 0.24 eV, and the defect's structures were given the same moves beforehand. The valence-band top is the perfect cell's highest level, moved by r²SCAN's step from its k-point to the true top. The gap of 5.06 eV is HSE06's by our DFT code on r²SCAN's structure, plus the 0.18 eV by which relaxing widened it at the cell's k-point.", "With r²SCAN, VASP also relaxed the states that are stable or nearly so in a larger supercell, of 144 atoms whose images lie 12.5 Å apart, and corrected them likewise. That changed their energies by +0.02 eV at +1, 0.00 eV at 0 and +0.02 eV at −1. HSE06 wasn't run in that cell, and its energies at those charges are given the same changes.", "As the Fermi level rises through the gap, the defect's charge goes from +1 to 0, then −1. (+1/0) lies 1.19 eV above the valence-band top and 3.87 eV below the conduction-band bottom. (0/−1) lies 2.18 eV above the valence-band top and 2.89 eV below the conduction-band bottom.", "Counting from the valence-band top, the study from r²SCAN's energies, in HSE06's gap of 4.88 eV on r²SCAN's structure, has (+1/0) at 1.61 eV; (0/−1) at 2.57 eV.", "At a charge of +1, it has 4 O at 1.59 Å, where Mo had 4 O at 1.76 Å. At a charge of 0, with one unpaired electron and 98% of the atoms' spin on one Mn, it has 4 O at 1.64 Å, where Mo had 4 O at 1.76 Å. At a charge of −1, with two unpaired electrons and 95% of the atoms' spin on one Mn, it has 4 O at 1.70 Å, where Mo had 4 O at 1.76 Å.", "In HSE06 some of the charge is in a band at a charge of −3, so that state is left out.", "At a charge of −3 the run of a structure that isn't among the stable ones in r²SCAN didn't finish soundly, and is left out.", "The defect's own relaxation in HSE06 gained 0.01 eV at +1, 0.01 eV at 0, 0.00 eV at −1 and 0.73 eV at −2.", "At a charge of 0 the defect can capture an electron from the conduction-band bottom, which frees 2.89 eV. The atoms then move, by 1.6 amu^½ Å in mass-weighted distance, and give 1.05 eV to phonons, so the emission peaks at 1.84 eV. Of that relaxation, 0.45 eV is the correction for the cell's size, mostly for the ions' polarisation beyond it. The motion and its forces are only those within the cell. By the forces that set off that motion, the phonons' mean energy is 87 meV, and so the Huang–Rhys factor is 12. That makes the band 0.71 eV wide at half its height in the cold, and 0.74 eV at 300 K. The two states' parabolas cross 0.80 eV up, which is the classical barrier to capture without light. Any error in HSE06's gap passes into these energies. Stiff modes rule the phonons' mean energy, so the Huang–Rhys factor is a lower bound. This isn't the light of a transition within Mn's own d or f shells, which wasn't calculated. In our one test, HSE06 put the emission of C in GaN 0.6 eV too low.", "These further numbers aren't settled. A state at a charge of −3 isn't counted, since some of the charge is in a band. If it is counted, then by HSE06's own states, at +1, 0, −1, −2 and −3, (−1/−3) lies 0.32 eV below the conduction-band bottom. The energy of so spread an electron depends on the cell. At its one k-point, the perfect crystal's lowest empty level lies 0.05 eV above the conduction-band bottom, and the electron gains up to 0.17 eV by exchange with itself.", "The remaining notes are on the crystal's structure and ground state.", "Learned potentials relaxed some other structures of this formula and put them higher, and DFT didn't calculate them, so one may still be lower."]}, "run_times": {"this_property": ["Our DFT code, r²SCAN single point (12 atoms, 75 k-points): 8 s on 4 vCPUs (AMD EPYC).", "Our DFT code, HSE06 single point with band energies (12 atoms, 32 k-points, bands at 2 k-points): 21 s on 16 vCPUs (AMD EPYC).", "Our DFT code, r²SCAN single point with band energies (12 atoms, 128 k-points, bands at 4 k-points): 6 s on 4 vCPUs (AMD EPYC).", "Our DFT code, r²SCAN DFPT Γ-point phonons, permittivity and Born charges with their ground state (12 atoms, 75 k-points, further k-points of its own for the field's response): 16 s on 16 vCPUs (AMD EPYC).", "pydefect, finite-size charge corrections, 35 runs: 2 to 3 s each on 4 vCPUs, summing to 82 s.", "Its runs, timed or not, include those on the perfect crystal, and the semilocal search for the defect's structures."]}}